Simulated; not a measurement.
{"formula": "GdFeCoSi2", "space_group": "I-4m2", "property": "orbital make-up of the electronic states", "method": {"name": "r²SCAN, with Löwdin's projections of the states", "program": "our DFT code", "known_error": "In our tests on 61 crystals, our DFT code and VASP agreed within 0.05 eV on a centre and 1 point on a share nine times in ten, but another choice of orbitals often changes a share by 10 to 60% of itself, and typically moves a centre by 0.1 eV, or by 0.3 for an early metal's d and 0.7 for a metal's p."}, "notes": ["Our DFT code projects the states on free atoms' orbitals, made orthogonal by Löwdin's method, and our own script averages over energy, so counts and shares are approximate.", "A shell's centre is the mean energy of the middle 80% of its filled states, over all its element's atoms, and its marks are the means around their 10% and 90% points. Its count includes its share of the bonds, so a formally empty shell has one too.", "r²SCAN puts Gd's filled 4f states about 3 eV too high, and its empty ones too low.", "Energies are from the Fermi level, and states are counted down to −12 eV, or −17 for Gd 5d and Si 3p. A shell may have gaps between its marks, so its centre is a mean and needn't be a level. Weight in a distant band can pull a mark far out, and the centre too.", "Densities of states are of both spins, and are converged to about 5%, except beside narrow peaks and in dips. Those at the Fermi level are averaged over about 0.1 eV, so beside a steep edge they take in its tail.", "The rest of the states lies in shells that aren't named, such as most elements' outer s, or in no orbital, as between the atoms. Most metals' empty p shells aren't projected on, so their neighbours' counts and shares take in part of that weight.", "The d shell of Gd is wide enough to take in part of the neighbours' states, so its weight in the filled states and at the Fermi level can be too high.", "These states are calculated without spin–orbit coupling, which would split Gd 4f.", "The remaining notes are on the crystal's structure and ground state.", "r²SCAN puts the magnetic metals Cr, Fe and Co too low in energy beside many of their compounds, so one that has been made can seem unstable, most of all where that element is among its competing phases.", "r²SCAN can give a metal moments that are too large, or that the real one lacks, and can choose the wrong order."], "values": {"filled_shells": {"Gd 5d": {"electrons_per_atom": 2.3, "centre_eV": -2.94, "lower_mark_eV": -8.2, "upper_mark_eV": -0.5}, "Gd 4f": {"electrons_per_atom": 7.0, "centre_eV": -4.82, "lower_mark_eV": -4.9, "upper_mark_eV": -4.7}, "Fe 3d": {"electrons_per_atom": 7.0, "centre_eV": -1.81, "lower_mark_eV": -3.8, "upper_mark_eV": -0.5}, "Co 3d": {"electrons_per_atom": 8.0, "centre_eV": -2.02, "lower_mark_eV": -3.8, "upper_mark_eV": -0.8}, "Si 3p": {"electrons_per_atom": 3.0, "centre_eV": -3.46, "lower_mark_eV": -6.0, "upper_mark_eV": -1.4}}, "states_at_the_fermi_level_per_eV_per_atom": 0.44, "mean_states_per_eV_per_atom_in_ranges_from_the_fermi_level": {"−1.5 to 0 eV": 0.99, "−0.3 to 0 eV": 0.5, "0 to 0.3 eV": 0.4, "0 to 1.5 eV": 0.58}, "shares_at_the_fermi_level_percent": {"Fe 3d": 33, "Gd 5d": 22, "Co 3d": 19, "Si 3p": 14, "Gd 4f": 1, "the rest": 11}, "states_at_the_fermi_level_per_eV_per_atom_of_its_element": {"Gd 5d": 0.48, "Gd 4f": 0.031, "Fe 3d": 0.74, "Co 3d": 0.43, "Si 3p": 0.15}}, "structure": {"cell": {"a": 3.942, "c": 9.62}, "sites": [["Gd", "2a", 0, 0, 0], ["Fe", "2c", 0, 0.5, 0.25], ["Co", "2d", 0, 0.5, 0.75], ["Si", "4e", 0, 0, 0.3661]], "relaxed_in": "r²SCAN", "starting_structure": "a calculated one from the Open Quantum Materials Database"}, "ground_state": {"method": "r²SCAN", "program": "our DFT code", "energy_above_hull_meV_per_atom": 20, "magnetic_order": "ferrimagnetic"}, "notes_on_the_results": {"notes": ["Within 1.5 eV of the Fermi level the density of states, per eV and atom and averaged over about 0.1 eV, is highest (1.73) at the lower end of that range. Within 1.5 eV of the Fermi level it is lowest (0.37) at +0.30 eV."]}, "run_times": {"this_property": ["Our DFT code, r²SCAN single point with density of states (5 atoms, 10×10×10 k-mesh, 18×18×18 k-mesh for the density of states, spin-polarised): 26 s on 16 vCPUs (AMD EPYC)."]}}